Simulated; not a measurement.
{"film": "Ni2Al3", "face": "Ni₂Al₃(10-11)", "precursor": "Ni(tmeda)Cl2", "co_reactants": ["Al(CH3)3", "H2"], "abbreviations": {"tmeda": "tetramethylethylenediamine, C6H16N2"}, "about": "A calculated cycle of thermal atomic layer deposition (ALD), in growth on one face of the film itself, so it says nothing of nucleation on another material. Its values are calculated, and use a measurement only where they say so. The precursor and the process may never have been tried, and volatility wasn't calculated. * marks an adsorbed species, (g) a gas and (s) a solid. Formulas show which atoms are joined, and no multiple bonds.", "caveat": "In rev-vdW-DF2's tests of this slab with Cl, CO and an adatom, a finer k-mesh than the energies' moved an energy of adsorption by up to 0.01 eV (0.9%), a wider cell (where the site was the same) by 0.01 eV (0.9%), and more held layers by 0.04 eV (2.9%), where the percentages are of those energies' mean size.", "series": ["Thermal ALD on Ni₂Al₃(10-11) with Al(CH3)3 and then H2, in which the metal's precursor changes", "Thermal ALD on Ni₂Al₃(10-11) from Ni(tmeda)Cl2, in which the co-reactant changes", "Thermal ALD from Ni(tmeda)Cl2 and Al(CH3)3 and then H2, in which the film or its face changes"], "conditions": "Ni(tmeda)Cl2 at 10 Pa for 2 s, then Al(CH3)3 at 100 Pa for 10 s, then H2 at 100 Pa for 10 s, each followed by 5 s in vacuum. Single Al(CH3)3 units are in equilibrium with larger molecules, which are taken to land as such units with no barrier.", "method": {"slab": "The slab was cut from the crystal at rev-vdW-DF2's lattice (a = 4.023, c = 4.895 Å), and is 8.5 Å thick, with its lowest 56% of atoms held and Al outermost. In rev-vdW-DF2 it had the lowest surface energy of 27 endings of 9 low-index faces that aren't polar, each in its smallest cell, at chemical potentials midway between those of the film's equilibria with its two neighbouring solids.", "dft": "Plane-wave PAW DFT in our DFT code. Each adsorbed fragment and each step was calculated alone on a slab about 11 to 14 Å wide. Learned potentials proposed poses and paths, and rev-vdW-DF2 gave the structures and the adsorbates' harmonic vibrations. r²SCAN+rVV10, optB88-vdW and RPBE are single points on those. optB88-vdW is close kin to rev-vdW-DF2, so their agreement shows little. RPBE has no dispersion, and can leave a molecule unbound on those structures, which acts as a false barrier to its landing, so its kinetics means little for bulky precursors.", "network": "The steps were listed by rule: the loss of each ligand, the scissions of small fragments, chosen transfers of H and of ligands, and the ways to volatile products. A step outside that list may be faster. A metal complex or silane that any of our cycles doses is taken only in the pose in which it lands, even where a step makes it on the face. Some have a form that is lower by 0.2 to about 2 eV, so such a step can be far too slow. A larger ligand breaks down only by the one or two routes that a rough search with the learned potential PET-MAD found easiest, and takes H in one order. That choice matters: for one Ru precursor, adding other cycles' carbon fragments cut the growth 7 to 600 times, and the precursor's own deposition thousands of times. The co-reactant by itself runs on all this cycle's steps, which depend on the precursor's ligands, so its own deposit, and whether growth counts as self-limited, can differ greatly between cycles on one face.", "rates": "Harmonic transition-state theory, on the adsorbates' own modes less a saddle's lowest, with those under 50 cm⁻¹ raised to that, and ideal gases with their full entropy. There's no tunnelling, and equivalent paths count once. Diffusion and a molecule's landing in its adsorbed state are assumed to have no barrier. An atom joins or leaves a solid, with no barrier, as a bare adatom. On a flat face a lone one usually lies well above the solid, so the last ligand may leave more easily at a real step or island. A metal atom can also do so with one of the face's O, as at a kink, and in a further run with one halogen. Either can give etching, which may or may not be real. Where DFT's layers of a compound film's own elements, or of Al or Zn, gather into islands, atoms also pass straight between those and the solids, which can speed etching as well as growth, though a step's values are a lone adatom's. Other atoms first have to leave theirs.", "simulation": "Our own mean-field rate equations, with 15 sites a nm² and nothing fitted to measurements, ran from the clean face for up to 100 cycles. Residues can go on building up for thousands, so even a growth that isn't marked as still changing may later fall, or stop. By-products never return, one with a metal, Si or B but no C or H leaves no faster than its vapour pressure in that functional allows (where it isn't also a reactant, and the calculated solids and 100 Pa of O2 can make it up; RPBE's is often many powers of ten above the others', and can give false etching), and the face keeps its structure. In a cycle, residues stay on top and block the face, and a solid that their chemical potentials favour is only noted. The precursor was also run by itself, on the steps that all its cycles on this face share, and once more with its metal's carbides, nitrides, oxides and phosphides free to grow and one atomic layer of the film within reach. Any carbon of its own can also become graphite, with no barrier, in a third such run, and in no other. In those three its own O, and its N except on a nitride, are crowded as its other fragments are. No other solid has a surface of its own, so the model can miss the growth of an oxide that ends a real window. The cycles ended sooner only where they repeated exactly, or were very slow to integrate. Any others are marked as still changing if their deposit varied by over 5% plus 0.005 atoms a nm² in the last 30, unless they swing. A swing's mean can depend on the time steps. The metal and each calculated compound of the film's two elements can grow, with no barrier to nucleation or to mixing, though a bare metal atom reaches a compound only through its pure solid, and one atomic layer of the earlier film can react in each cycle, or in the whole of a reactant's run by itself. Many windows rest on that depth. Bare foreign adatoms that are under 1e-20 a site name no solid, unless the face also holds islands of them, or bare carbon chains.", "crowding": "A fragment's binding weakens as in DFT's layers of it, or of one with the same two or more atoms other than H, and steeply beyond the densest, which a small cell can make too sharp for a large ligand. Any other, and NH3, is raised by the layer's spreading pressure times its van der Waals footprint, and if it's volatile by at most its binding. Any attraction in DFT's layers is left out, unless single atoms gather into islands. A gas with a calculated vapour pressure counts as volatile above 1e-4 Pa, a sharp switch that can itself start or stop the growth. Only this cycle's own layers lend their curves, so another cycle on this face may crowd the same fragment differently. A molecule that may lie on top of the layer takes almost no room, so one that evaporates slowly can pile up past a layer. A metal complex's saddle is raised as its reactants are, and any other by the mean of its two sides. There are no hydrogen bonds between unlike species, so NH3 and H2O are hindered too much. In 5678 of our rev-vdW-DF2 calculations of a fragment or a saddle in a layer of another, made after this rule was chosen, the mean rise was 0.52 eV, and 0.80 eV by this rule, whose mean error was 0.50 eV (77% of the rises' mean size). 40% of those layers were of O, CO, Cl or F, and 75% on pure metals. A full layer can jam, since a step's products need their whole size in it, which can give a false lack of growth. Growth can be very sensitive to those sizes: making one residue 7% smaller cut one cycle's a hundredfold, and giving fragments that differ only in H their own sizes, in place of one, moved some onsets by over 200 K, in several functionals alike. The model also assumes that H crowds only H, that bare metal atoms crowd only each other, that a co-reactant's own O, N, halogen, Si, B, Al or Zn species crowd only each other (but for O beside a halide or oxide precursor), and that all the rest crowd each other. In DFT's layers those groups do crowd each other. The assumption stands in for a real layer's defects and for reactions on top of it, so the groups' amounts can add up to more than a real face holds. One further run has a single group. Where a layer was calculated in two cells, and its lone fragment binds more strongly in the wider one than in the narrower, that gain is left out, as is any smaller repulsion."}, "checks_against_measurements": ["This model missed our pass mark against published processes (70% of each outcome right, and temperatures within 50 K, better than guessing their median and 75% in order). So did an earlier version, whose cases guided its changes. It ran at its own doses, on flat faces, and is fitted to no case, but wasn't built blind to any. Growth counted, self-limited or not, at any temperature that the paper tried, unless one foreign solid stayed favoured. The figures are rev-vdW-DF2's. Its new cases are too few for a pass. Of 6 processes that grew the metal, it grew it in 3, but all of those are just old cases with one more dose. In 6 that grew an oxide or a nitride, it grew no metal, but nothing else either. For 7 precursors, its temperatures of decomposition were a mean 219 K from the published ones (42% of the absolute temperature; +162 K with its sign), or 120 K (23%; +40 K) if their carbon can become graphite, against 85 K for guessing their median. Many of the published ones are only upper bounds, and one is disputed. On the old cases, which are no test of the changes, it grew the metal in 19 of the 24 that did (RPBE in 4, and rev-vdW-DF2 in 2 if every adsorbate crowds every other), and wrongly in 3 of the 11 that didn't. It was off by 78 K (16%; +58 K) in 18 lowest reported temperatures of growth, against 47 K for guessing, and by 267 K (50%; +255 K) in 8 of decomposition, or 126 K (24%; +37 K) with graphite, against 86 K. Temperatures outside 50 to 650 °C count as those ends, and without graphite 9 of the 15 precursors didn't decompose below 650 °C. Most of the processes that grew the metal burn the ligands of Ru, Rh or Ir, and none confirms the model's growth from a chloride, or of a silicide or an aluminide.", "The model also missed our pass mark on published processes for Co, Cu, Ni, Pt, W and four nitrides, with no silicide or aluminide among them. They were listed beforehand, but the model was then changed after runs on closely related cycles, and a few weren't calculated. In rev-vdW-DF2 it grew the metal in 13 of 15 that did (7 if every adsorbate crowds every other, and 4 in RPBE), though two of those were only a Cu precursor's own decomposition. The count stayed at 13 until more of nitrogen's steps were added, which made it 14, but that came after these results had been seen, so the gain is no test. It grew the metal in just 2 of 12 more that had been set aside as poorer tests. It grew a conducting nitride in 2 of 10 that did, and only from 450 °C. Of 28 that gave an oxide, another nitride or nothing, it wrongly grew the conductor in 11 (4 with that crowding), and nothing in 14. With O₂ or O₃ as the only co-reactant, all 12 processes of Co, Cu, Ni and W really gave oxides, but it gave the metal in 7. It was off by a mean 122 K (23% of the absolute temperature; +89 K with its sign) in 11 lowest reported temperatures of growth, most of all on the nitrides, against 79 K for guessing their median. In 11 temperatures of decomposition, many only bounds and none on Cu or Ni, it was off by 264 K (51%; +264 K), or 135 K (26%; +84 K) with graphite, against 66 K. Those figures count as 650 °C the 2 that didn't grow below that, and the 7 that didn't decompose (1 with graphite).", "Against the tabulated enthalpies of 26 whole reactions of 12 precursors (halides, carbonyls and RuO₄), for each molecule of precursor, the mean absolute error was 1.57 eV (47% of the mean size) in rev-vdW-DF2, 1.59 (47%) in r²SCAN+rVV10, 1.94 (57%) in optB88-vdW and 1.76 (52%) in RPBE. Every one was too far uphill in every method, so the methods' spread doesn't show this error. VASP repeated three of them in all but RPBE, and was a further 0.05 to 0.36 eV uphill (2% to 13% of the error). In rev-vdW-DF2, 93 differences between them of over 0.3 eV (5.1 on average) were 15% off, and 95% had the right sign. So rev-vdW-DF2 missed our pass mark (0.5 eV and 15%). For 3 that burn two precursors' ligands, the mean absolute error was 5.53 eV (8.9% of the mean size) in rev-vdW-DF2, 4.46 (7.1%) in r²SCAN+rVV10, 5.67 (9.1%) in optB88-vdW and 4.88 (7.8%) in RPBE. So rev-vdW-DF2 missed our pass mark (the same).", "Against 15 barriers of small molecules on Ru, Rh, Ir and NiAl, derived from measurements (three are those of functionals that match molecular beams, one of them RPBE), the mean absolute error was 0.41 eV (46% of the mean size) in rev-vdW-DF2, 0.50 (55%) in r²SCAN+rVV10, 0.35 (39%) in optB88-vdW and 0.16 (18%) in RPBE. On average rev-vdW-DF2 put the 7 from the gas 0.56 eV (77%) too low, the 5 splittings on the surface 0.29 eV (31%) too low and the 3 recombinations 0.28 eV (22%) too high. In rev-vdW-DF2, 29 differences between them of over 0.2 eV (0.87 on average) were 58% off, and 86% had the right sign. So rev-vdW-DF2 missed our pass mark (0.2 eV and 25%, with differences under 50% off and 85% right in sign). RPBE met it. Trends between faces are barely tested. No measured case had a halogen, a precursor or a large ligand, or was on Mo or a silicide.", "Against 9 binding energies of H, O and small molecules on Ru, Rh and Ir, derived from measurements, the mean absolute error was 0.33 eV (29% of the mean size) in rev-vdW-DF2, 0.49 (43%) in r²SCAN+rVV10, 0.33 (29%) in optB88-vdW and 0.29 (25%) in RPBE. In rev-vdW-DF2, all of them were too strong. RPBE's error is mostly that of NH₃ and two alkanes, which it binds too weakly or not at all. In rev-vdW-DF2, 7 differences between them of over 0.2 eV (0.61 on average) were 25% off, and 100% had the right sign. So rev-vdW-DF2 missed our pass mark (0.2 eV and 25%, with differences under 50% off and 85% right in sign). Trends between faces are barely tested. No measured case had a halogen, a precursor or a large ligand, or was on Mo or a compound."], "this_network": {"fragments": 95, "steps": {"with a saddle": 139, "with no saddle on their lowest proposed path": 2, "with an estimated top": 5, "dropped, since a fragment of theirs falls apart by itself": 1}, "layers": 17}, "how_steps_are_given": "Each functional's list is the reaction energy and the barrier (electronic, in eV), and log10 of the rate constant per second at 200, 300 and 400 °C. All are for the bare face, and count from reactants that lie apart, so crowding changes them. A rate is the constant times each reactant's coverage, and a landing's is for one site at its dose's pressure. The bonds and the prefactor are rev-vdW-DF2's, and the prefactor goes with the electronic barrier at 300 °C. The lists of fastest steps rank only scissions, chosen transfers and desorption, and not additions or most other reverse steps, which may be faster.", "cycle": {"simulation": "rev-vdW-DF2's at 325 °C", "outcome": "self-limited growth, with solid C favoured; a dose converts or removes nearly all of the main solid within reach, so the amounts may depend on that assumed depth", "its last cycle's balance for each Ni atom, to two figures, without traces but with side reactions, which an endless supply of gas can make huge": "Ni(tmeda)Cl2(g) + 3.4 Al(CH3)3(g) → 0.2 Ni2Al3(s) + 0.11 Ni3Al4(s) + 0.27 NiAl(s) + 2 Al(CH3)2Cl(g) + 0.082 AlH(CH3)2(g) + 0.16 tmeda(g) + 0.78 CH3N(CH3)CH2CH2NCH2(g) + 0.061 CH3N(CH3)CH2CHNCH3(g) + 0.47 H2(g) + 6.8 CH3(g)", "route": "One closed route along that cycle's net flows, for one unit of Ni2Al3. Others run beside it, so its net reaction needn't be the balance. On balance this route takes up no H2.", "net": {"reaction": "2 Ni(tmeda)Cl2(g) + 7 Al(CH3)3(g) → Ni2Al3(s) + 4 Al(CH3)2Cl(g) + 2 tmeda(g) + 13 CH3(g)", "electronic energy, and free energy at 200, 300 and 400 °C with each gas at 1 bar, in eV": {"rev-vdW-DF2": [16.66, 8.6, 7.18, 5.79], "r²SCAN+rVV10": [15.81, 7.75, 6.34, 4.94], "optB88-vdW": [16.74, 8.68, 7.27, 5.87], "RPBE": [14.76, 6.7, 5.28, 3.88]}, "agreement": "The functionals agree on the sign at 300 °C, where they differ by up to 1.99 eV, or 31% of its mean size.", "by_other_methods": {"about": "Enthalpy at 298 K, partly from measurement. The gases and the solid's free atoms are in each method, in Gaussians, with rev-vdW-DF2's vibrations. The atoms condense by their elements' measured enthalpies of sublimation (CRC Handbook, 2000), and a compound forms from its elements in rev-vdW-DF2. It has no spin–orbit coupling, whose lowering of a heavy atom would put deposition further downhill. No rate or simulation uses it. Against the tabulated enthalpies of 12 reductions of gaseous halides and oxides by H₂, the mean absolute error was 0.46 eV (20% of the mean size) in ωB97M-V, 0.55 (23%) in ωB97M(2) and 0.35 (15%) in CCSD(T). So ωB97M-V missed our pass mark (0.5 eV and 15%). On the 26 reactions by which the slabs' methods were checked, the mean absolute error was 0.72 eV (21% of the mean size) in ωB97M-V, 0.85 (25%) in ωB97M(2) and 0.32 (9.4%) in CCSD(T). On the 3 that burn ligands, the mean absolute error was 1.68 eV (2.7% of the mean size) in ωB97M-V, 1.68 (2.7%) in ωB97M(2) and 0.32 (2.1%) in CCSD(T) (on the 1 that gave a value). No scored case had Rh or Ir. The double hybrid ωB97M(2) can break down on Ni and Co complexes: it gives 4.0 eV for Ni(CO)4 → Ni + 4 CO, over twice CCSD(T)'s 1.9. No scored case had Co.", "enthalpy_at_25_°C_eV": {"CCSD(T)": 16.96, "ωB97M-V": 17.26, "ωB97M(2)": 17.8}}}, "doses": [{"dose": "Ni(tmeda)Cl2", "sum": "10/3 Ni2Al3(s) + 2 Ni(tmeda)Cl2(g) → 26/3 NiAl(s) + 4/3 AlCl3* + 2 tmeda(g)", "steps": [{"step": "Ni(tmeda)Cl2(g) → Ni(tmeda)Cl2*", "times": "2", "rev-vdW-DF2": [-4.91, 0.0, 3.7, 3.7, 3.6], "r²SCAN+rVV10": [-4.47, 0.0, 3.7, 3.7, 3.6], "optB88-vdW": [-5.03, 0.0, 3.7, 3.7, 3.6], "RPBE": [-3.09, 0.0, 3.7, 3.7, 3.6]}, {"step": "Ni(tmeda)Cl2* → Ni(tmeda)Cl* + Cl*, with no saddle by assumption", "times": "2", "note": "Many starts of Ni(tmeda)Cl2* fell apart as they relaxed on the learned potential PET-MAD, so the simulation lets it split and rejoin with no saddle, beside any path that has one. DFT didn't test that.", "reaction_energy_eV": {"rev-vdW-DF2": -0.62, "r²SCAN+rVV10": -0.63, "optB88-vdW": -0.6, "RPBE": -0.83}}, {"step": "Ni(tmeda)Cl* → Ni(tmeda)* + Cl*", "times": "2", "rev-vdW-DF2": [0.13, 0.21, 10.5, 10.9, 11.1], "r²SCAN+rVV10": [0.2, 0.3, 9.5, 10.1, 10.5], "optB88-vdW": [0.13, 0.21, 10.6, 10.9, 11.2], "RPBE": [-0.02, 0.16, 11.0, 11.3, 11.5], "bonds_at_the_saddle": "Ni–Cl 3.13 Å", "log10_prefactor": 12.7}, {"step": "Ni(tmeda)* → Ni* + tmeda*", "times": "2", "rev-vdW-DF2": [0.19, 1.31, -1.3, 1.1, 2.8], "r²SCAN+rVV10": [0.38, 1.5, -3.3, -0.6, 1.4], "optB88-vdW": [0.19, 1.35, -1.8, 0.7, 2.5], "RPBE": [0.31, 1.44, -2.7, -0.1, 1.8], "bonds_at_the_saddle": "Ni–N 2.75 Å", "log10_prefactor": 12.6}, {"step": "tmeda* → tmeda(g)", "times": "2", "rev-vdW-DF2": [1.65, 1.65, 2.7, 5.6, 7.5], "r²SCAN+rVV10": [1.76, 1.76, 1.6, 4.6, 6.7], "optB88-vdW": [1.72, 1.72, 2.0, 5.0, 7.1], "RPBE": [0.18, 0.18, 13.0, 13.1, 13.1], "log10_prefactor": 20.1}, {"step": "Ni* → Ni(s)", "times": "2", "reaction_energy_eV": {"rev-vdW-DF2": 0.06, "r²SCAN+rVV10": -0.2, "optB88-vdW": 0.13, "RPBE": 0.2}}, {"step": "Ni2Al3(s) → 2 NiAl(s) + Al*", "times": "10/3", "reaction_energy_eV": {"rev-vdW-DF2": 0.41, "r²SCAN+rVV10": 0.47, "optB88-vdW": 0.44, "RPBE": 0.33}}, {"step": "1/3 Ni(s) + Al* → 1/3 NiAl3(s)", "times": "6", "reaction_energy_eV": {"rev-vdW-DF2": -0.47, "r²SCAN+rVV10": -0.54, "optB88-vdW": -0.41, "RPBE": -0.43}}, {"step": "1/2 NiAl3(s) → 1/2 NiAl(s) + Al*", "times": "4", "reaction_energy_eV": {"rev-vdW-DF2": 0.09, "r²SCAN+rVV10": 0.14, "optB88-vdW": 0.04, "RPBE": 0.05}}, {"step": "Al* + Cl* → AlCl*", "times": "4/3", "rev-vdW-DF2": [0.33, 0.74, 5.0, 6.4, 7.4], "r²SCAN+rVV10": [0.34, 3.7, 5.3, 6.4], "optB88-vdW": [0.32, 0.72, 5.3, 6.6, 7.5], "RPBE": [0.12, 0.81, 4.3, 5.8, 6.8], "bonds_at_the_saddle": "Al–Cl 3.09 Å", "log10_prefactor": 12.9}, {"step": "AlCl* + Cl* → AlCl2*", "times": "4/3", "rev-vdW-DF2": [0.5, 0.68, 5.2, 6.4, 7.3], "r²SCAN+rVV10": [0.6, 0.69, 5.0, 6.3, 7.2], "optB88-vdW": [0.46, 0.66, 5.3, 6.6, 7.4], "RPBE": [0.63, 0.83, 3.5, 5.1, 6.2], "bonds_at_the_saddle": "Al–Cl 2.92 Å", "log10_prefactor": 12.4}, {"step": "AlCl2* + Cl* → AlCl3*", "times": "4/3", "rev-vdW-DF2": [-0.09, 0.39, 8.5, 9.3, 9.8], "r²SCAN+rVV10": [-0.19, 0.34, 9.1, 9.7, 10.1], "optB88-vdW": [-0.11, 0.39, 8.5, 9.2, 9.7], "RPBE": [0.02, 0.47, 7.6, 8.5, 9.1], "bonds_at_the_saddle": "Al–Cl 3.31 Å", "log10_prefactor": 12.6}]}, {"dose": "Al(CH3)3", "sum": "26/3 NiAl(s) + 7 Al(CH3)3(g) + 4/3 AlCl3* → 13/3 Ni2Al3(s) + 4 Al(CH3)2Cl(g) + 13 CH3(g)", "steps": [{"step": "Al(CH3)3(g) → Al(CH3)3*", "times": "7", "rev-vdW-DF2": [-1.17, 0.0, 5.0, 4.9, 4.9], "r²SCAN+rVV10": [-1.32, 0.0, 5.0, 4.9, 4.9], "optB88-vdW": [-1.18, 0.0, 5.0, 4.9, 4.9], "RPBE": [-0.38, 0.0, 3.7, 3.2, 2.9]}, {"step": "Al(CH3)3* → Al(CH3)2* + CH3*", "times": "7", "rev-vdW-DF2": [-0.58, 0.0, 12.8, 12.7, 12.7], "r²SCAN+rVV10": [-0.64, 0.02, 12.5, 12.5, 12.5], "optB88-vdW": [-0.58, 0.0, 12.8, 12.8, 12.8], "RPBE": [-0.65, 0.0, 12.9, 12.8, 12.8], "bonds_at_the_saddle": "Al–C 2.43 Å", "log10_prefactor": 12.7}, {"step": "AlCl3* → AlCl2* + Cl*", "times": "4/3", "rev-vdW-DF2": [0.09, 8.0, 8.9, 9.5], "r²SCAN+rVV10": [0.19, 0.53, 7.4, 8.4, 9.1], "optB88-vdW": [0.11, 0.49, 7.8, 8.7, 9.4], "RPBE": [-0.02, 0.45, 8.2, 9.1, 9.7], "bonds_at_the_saddle": "Al–Cl 3.31 Å", "log10_prefactor": 13.1}, {"step": "Al(CH3)2* → Al(CH3)* + CH3*", "times": "7", "rev-vdW-DF2": [-0.64, 0.01, 12.8, 12.8, 12.8], "r²SCAN+rVV10": [-0.61, 0.06, 12.3, 12.4, 12.5], "optB88-vdW": [-0.7, 0.0, 12.9, 12.9, 12.9], "RPBE": [-0.75, 0.0, 12.8, 12.8, 12.9], "bonds_at_the_saddle": "Al–C 2.41 Å", "log10_prefactor": 12.9}, {"step": "Al(CH3)* → Al* + CH3*", "times": "13/3", "rev-vdW-DF2": [-0.22, 0.72, 4.6, 5.9, 6.8], "r²SCAN+rVV10": [-0.18, 0.81, 3.6, 5.1, 6.1], "optB88-vdW": [-0.22, 0.76, 4.2, 5.5, 6.5], "RPBE": [-0.11, 0.93, 2.4, 4.0, 5.2], "bonds_at_the_saddle": "Al–C 2.46 Å", "log10_prefactor": 12.2}, {"step": "AlCl2* + CH3* → Al(CH3)Cl2*", "times": "4/3", "rev-vdW-DF2": [-0.33, 0.32, 8.5, 9.0, 9.5], "r²SCAN+rVV10": [-0.42, 0.27, 9.1, 9.5, 9.9], "optB88-vdW": [-0.32, 0.34, 8.3, 8.9, 9.3], "RPBE": [-0.21, 0.45, 7.1, 7.9, 8.5], "bonds_at_the_saddle": "Al–C 2.63 Å", "log10_prefactor": 11.9}, {"step": "Al(CH3)Cl2* → Al(CH3)Cl* + Cl*", "times": "4/3", "rev-vdW-DF2": [0.18, 0.38, 9.1, 9.8, 10.3], "r²SCAN+rVV10": [0.21, 0.45, 8.3, 9.2, 9.7], "optB88-vdW": [0.22, 0.38, 9.0, 9.8, 10.3], "RPBE": [0.1, 0.35, 9.4, 10.0, 10.5], "bonds_at_the_saddle": "Al–Cl 3.44 Å", "log10_prefactor": 13.1}, {"step": "Al(CH3)* + Cl* → Al(CH3)Cl*", "times": "8/3", "rev-vdW-DF2": [0.47, 0.49, 7.1, 8.0, 8.6], "r²SCAN+rVV10": [0.56, 0.56, 6.5, 7.5, 8.2], "optB88-vdW": [0.46, 0.5, 7.1, 8.0, 8.6], "RPBE": [0.53, 0.56, 6.4, 7.4, 8.2], "bonds_at_the_saddle": "Al–Cl 2.71 Å", "log10_prefactor": 12.3}, {"step": "Al(CH3)Cl* + CH3* → Al(CH3)2Cl*", "times": "4", "rev-vdW-DF2": [0.25, 6.8, 7.7, 8.3], "r²SCAN+rVV10": [0.2, 0.45, 7.1, 7.9, 8.5], "optB88-vdW": [0.27, 0.49, 6.7, 7.6, 8.2], "RPBE": [0.36, 0.62, 5.4, 6.5, 7.3], "bonds_at_the_saddle": "Al–C 2.73 Å", "log10_prefactor": 11.9}, {"step": "Al(CH3)2Cl* → Al(CH3)2Cl(g)", "times": "4", "rev-vdW-DF2": [1.71, 1.71, 0.4, 3.4, 5.5], "r²SCAN+rVV10": [1.84, 1.84, -1.0, 2.3, 4.5], "optB88-vdW": [1.76, 1.76, -0.1, 3.0, 5.1], "RPBE": [0.93, 0.93, 8.6, 10.2, 11.3], "log10_prefactor": 18.4}, {"step": "2 NiAl(s) + Al* → Ni2Al3(s)", "times": "13/3", "reaction_energy_eV": {"rev-vdW-DF2": -0.41, "r²SCAN+rVV10": -0.47, "optB88-vdW": -0.44, "RPBE": -0.33}}, {"step": "CH3* → CH3(g)", "times": "13", "rev-vdW-DF2": [2.63, 2.63, -11.2, -6.5, -3.3], "r²SCAN+rVV10": [2.53, 2.53, -10.2, -5.7, -2.6], "optB88-vdW": [2.64, 2.64, -11.3, -6.7, -3.4], "RPBE": [2.27, 2.27, -7.3, -3.3, -0.6], "log10_prefactor": 16.6}]}]}, "competing_reactions": {"fastest_steps_of_each_reactant_and_ligand": {"Ni(tmeda)Cl2*": [{"step": "Ni(tmeda)Cl2* → Ni(tmeda)Cl* + Cl*", "rev-vdW-DF2": [-0.62, 0.01, 12.2, 12.2, 12.3], "r²SCAN+rVV10": [-0.63, 0.04, 11.9, 12.0, 12.1], "optB88-vdW": [-0.6, 0.01, 12.2, 12.3, 12.3], "RPBE": [-0.83, 0.0, 12.4, 12.4, 12.4], "bonds_at_the_saddle": "Ni–Cl 2.79 Å", "log10_prefactor": 12.3}, {"step": "Ni(tmeda)Cl2* → NiCl2* + tmeda*", "note": "Its lowest proposed path only rose, with no saddle, so the barrier is a lower bound for that path.", "rev-vdW-DF2": [-0.17, 0.37, 9.1, 9.8, 10.2], "r²SCAN+rVV10": [-0.17, 0.41, 8.7, 9.4, 10.0], "optB88-vdW": [-0.13, 0.36, 9.2, 9.8, 10.3], "RPBE": [-0.37, 0.24, 10.5, 10.9, 11.2], "log10_prefactor": 13.0}, {"step": "Ni(tmeda)Cl2* + Al* → Ni(tmeda)Cl* + AlCl*", "rev-vdW-DF2": [-0.28, 0.53, 7.2, 8.2, 8.9], "r²SCAN+rVV10": [-0.29, 0.73, 5.0, 6.4, 7.4], "optB88-vdW": [-0.27, 0.52, 7.3, 8.3, 8.9], "RPBE": [-0.71, 0.53, 7.3, 8.2, 8.9], "bonds_at_the_saddle": "Ni–Cl 3.84 Å, Cl–Al 3.00 Å", "log10_prefactor": 12.8}, {"step": "Ni(tmeda)Cl2* → Ni(tmeda)Cl2(g)", "rev-vdW-DF2": [4.91, 4.91, -34.3, -25.3, -19.0], "r²SCAN+rVV10": [4.47, 4.47, -29.5, -21.4, -15.6], "optB88-vdW": [5.03, 5.03, -35.5, -26.3, -19.9], "RPBE": [3.09, 3.09, -14.9, -9.3, -5.4], "log10_prefactor": 17.9}], "Al(CH3)3*": [{"step": "Al(CH3)3* → Al(CH3)2* + CH3*", "values": "as above"}, {"step": "Al(CH3)3* → Al(CH3)3(g)", "rev-vdW-DF2": [1.17, 1.17, 5.8, 7.8, 9.2], "r²SCAN+rVV10": [1.32, 1.32, 4.2, 6.5, 8.1], "optB88-vdW": [1.18, 1.18, 5.7, 7.8, 9.2], "RPBE": [0.38, 0.38, 13.0, 13.1, 13.1], "log10_prefactor": 18.1}, {"step": "Ni(tmeda)Cl2* + Al(CH3)3* → Ni(tmeda)Cl* + Al(CH3)3Cl*", "note": "Its top isn't a converged saddle, but is held where a learned potential's was.", "rev-vdW-DF2": [-0.29, 4.8, 6.4, 7.5], "r²SCAN+rVV10": [-0.29, 1.0, 3.4, 5.2, 6.5], "optB88-vdW": [-0.34, 0.81, 5.5, 6.9, 8.0], "RPBE": [-0.63, 0.56, 8.1, 9.1, 9.8], "log10_prefactor": 14.0}], "H2*": [{"step": "H2* → H2(g)", "rev-vdW-DF2": [0.05, 0.05, 11.5, 11.4, 11.3], "r²SCAN+rVV10": [0.05, 0.05, 11.5, 11.4, 11.3], "optB88-vdW": [0.06, 0.06, 11.3, 11.3, 11.2], "RPBE": [-0.01, 0.0, 12.1, 11.9, 11.8], "log10_prefactor": 11.8}, {"step": "H2* → 2 H*", "rev-vdW-DF2": [-0.8, 0.24, 8.2, 8.4, 8.6], "r²SCAN+rVV10": [-0.92, 0.27, 7.9, 8.2, 8.4], "optB88-vdW": [0.26, 8.0, 8.3, 8.5], "RPBE": [-0.73, 0.32, 7.3, 7.7, 8.0], "bonds_at_the_saddle": "H–H 0.92 Å", "log10_prefactor": 10.6}, {"step": "H2* + Cl* → HCl* + H*", "rev-vdW-DF2": [1.42, 1.42, -4.8, -2.3, -0.6], "r²SCAN+rVV10": [1.46, 1.46, -5.1, -2.6, -0.8], "optB88-vdW": [1.46, 1.46, -5.2, -2.7, -1.0], "RPBE": [1.41, 1.42, -5.1, -2.6, -0.9], "bonds_at_the_saddle": "H–H 1.30 Å, H–Cl 1.41 Å", "log10_prefactor": 10.2}], "tmeda*": [{"step": "tmeda* → CH3N(CH3)CH2CH2* + N(CH3)2*", "rev-vdW-DF2": [-1.93, 1.12, 3.8, 5.6, 6.9], "r²SCAN+rVV10": [-2.07, 1.07, 4.3, 6.0, 7.3], "optB88-vdW": [-2.02, 1.04, 4.6, 6.3, 7.5], "RPBE": [-2.12, 1.1, 4.0, 5.7, 7.0], "bonds_at_the_saddle": "C–N 2.28 Å", "log10_prefactor": 15.4}, {"step": "tmeda* → tmeda(g)", "values": "as above"}, {"step": "tmeda* → CH3N(CH2)CH2CH2N(CH3)CH3* + H*", "rev-vdW-DF2": [-0.51, 1.29, 1.3, 3.3, 4.8], "r²SCAN+rVV10": [-0.56, 1.37, 0.4, 2.6, 4.1], "optB88-vdW": [-0.59, 1.31, 0.9, 3.0, 4.5], "RPBE": [-0.44, 1.4, 0.1, 2.3, 3.9], "bonds_at_the_saddle": "C–H 1.52 Å", "log10_prefactor": 14.6}], "CH3*": [{"step": "CH3* → CH2* + H*", "rev-vdW-DF2": [-0.02, 1.44, -1.7, 0.7, 2.4], "r²SCAN+rVV10": [0.0, 1.56, -2.9, -0.3, 1.5], "optB88-vdW": [-0.07, 1.49, -2.2, 0.3, 2.1], "RPBE": [0.02, 1.5, -2.4, 0.2, 1.9], "bonds_at_the_saddle": "C–H 1.63 Å", "log10_prefactor": 13.4}, {"step": "CH3* → CH3(g)", "values": "as above"}]}, "the_precursor_alone": {"about": "One dose and purge of the precursor on the clean face at 400 °C, in rev-vdW-DF2's simulation.", "gases_given_off_less_taken_up_per_nm2": {"Ni(tmeda)Cl2(g)": -15, "tmeda(g)": 15, "AlCl3(g)": 5.8, "H2(g)": 0.097, "CH3NCH2(g)": 0.094, "C2H4(g)": 0.036, "CH3N(CH3)CHCH2(g)": 0.018}, "left_on_each_nm2": {"Ni*": 12, "NiCl2*": 3.5, "AlCl3*": 1.7, "Cl*": 0.065}, "one_of_its_routes": "Ni(tmeda)Cl2(g) → NiCl2* + tmeda(g)", "steps": [{"step": "Ni(tmeda)Cl2(g) → Ni(tmeda)Cl2*", "values": "as above"}, {"step": "Ni(tmeda)Cl2* → NiCl2* + tmeda*", "values": "as above"}, {"step": "tmeda* → tmeda(g)", "values": "as above"}]}, "by_thermodynamics": {"about": "Each reactant's most favourable overall reaction by itself or with the film, whatever its rate, among the calculated solids and this network's gases, by rev-vdW-DF2's free energy at 300 °C.", "Ni(tmeda)Cl2": {"reaction": "11/3 Ni2Al3(s) + Ni(tmeda)Cl2(g) → 2/3 AlCl3(s) + 25/3 NiAl(s) + 2 AlN(s) + 2 C(s) + 4 CH4(g)", "electronic energy, and free energy at 200, 300 and 400 °C with each gas at 1 bar, in eV": {"rev-vdW-DF2": [-10.01, -12.4, -12.81, -13.21], "r²SCAN+rVV10": [-10.1, -12.49, -12.9, -13.3], "optB88-vdW": [-10.26, -12.66, -13.06, -13.47], "RPBE": [-9.16, -11.55, -11.96, -12.36]}, "agreement": "The functionals agree on the sign at 300 °C, where they differ by up to 1.10 eV, or 9% of its mean size."}, "Al(CH3)3": {"reaction": "Al(CH3)3(g) → 1/4 Al4C3(s) + 9/4 CH4(g)", "electronic energy, and free energy at 200, 300 and 400 °C with each gas at 1 bar, in eV": {"rev-vdW-DF2": [-1.58, -1.92, -1.98, -2.05], "r²SCAN+rVV10": [-1.71, -2.04, -2.11, -2.17], "optB88-vdW": [-1.54, -1.87, -1.94, -2.01], "RPBE": [-1.28, -1.62, -1.69, -1.75]}, "agreement": "The functionals agree on the sign at 300 °C, where they differ by up to 0.42 eV, or 22% of its mean size."}, "H2": "none"}, "decomposition_in_the_gas": {"method": "Single points in Gaussian bases in our DFT code, on PBE0-D3(BJ) structures, for the single steps that a search with the learned potential OrbMol-v2 found likeliest. Saddles have transition-state theory's rates, and bonds that break without one a ceiling, from rejoining at every collision. The rates are for 10 Pa of the vapour in 100 Pa of N2, and are forward ones alone, so less is lost where the products rejoin. Surfaces, chains and routes of several steps aren't counted, and can be far faster. Against 5 measured rates of silanes' and aluminium alkyls' eliminations at high pressure, the rates were off by a mean factor of 18.1 in ωB97M-V, 19.8 in PBE0-D3(BJ) and 86.0 in r²SCAN-D4. As free-energy barriers, in ωB97M-V, 8 differences between them of over 0.2 eV (0.68 on average) were 29% off, and 100% had the right sign. So ωB97M-V missed our pass mark (tenfold, with differences under 50% off and 85% right in sign). No transition metal's rate was checked, nor the slowing at low pressure. These rates aren't in the simulation.", "Ni(tmeda)Cl2": {"fastest_at_400_°C": "Ni(tmeda)Cl2 → NiCl2 + tmeda", "doubts": ["Some of these results are doubtful; see the notes after them."], "log10 of a ceiling on the calculated channels' forward rate per second at 200, 300 and 400 °C": {"ωB97M-V": [-6.5, -2.2, 0.9], "PBE0-D3(BJ)": [-5.7, -1.5, 1.4], "r²SCAN-D4": [-5.7, -1.4, 1.5], "ωB97M(2)": [-7.6, -3.0, 0.1], "CCSD(T)": [-9.4, -4.5, -1.1]}, "notes_on_the_results": {"doubts": ["ωB97M-V's energy of Ni(tmeda)Cl2 → NiCl2 + tmeda is 26 kJ/mol below CCSD(T)'s 269 (both electronic), so the main value is unsure."]}}, "Al(CH3)3": {"fastest_at_400_°C": "Al(CH3)3 → Al(CH3)2 + CH3", "log10 of a ceiling on the calculated channels' forward rate per second at 200, 300 and 400 °C": {"ωB97M-V": [-21.6, -14.8, -9.9], "PBE0-D3(BJ)": [-18.9, -12.6, -8.1], "r²SCAN-D4": [-17.6, -11.4, -7.1], "ωB97M(2)": [-21.1, -14.3, -9.6], "CCSD(T)": [-20.3, -13.7, -9.0]}}, "H2": {"fastest_at_400_°C": "H2 → 2 H", "log10 of a ceiling on the calculated channels' forward rate per second at 200, 300 and 400 °C": {"ωB97M-V": [-39.8, -31.6, -25.8], "PBE0-D3(BJ)": [-38.0, -30.1, -24.5], "r²SCAN-D4": [-39.4, -31.3, -25.6], "ωB97M(2)": [-39.8, -31.6, -25.8], "CCSD(T)": [-40.2, -31.9, -26.1]}}}}, "simulated_growth": {"about": "Simulated every 25 °C. Growth is the metal's atoms a nm² in the last cycle, and counts from 0.15. It's unlimited, as in chemical vapour deposition, if it's over 30 or if a dose of the precursor by itself still deposits over a quarter as much after 200 to 1,900 s of it, on the shared steps, which lack any traps or routes that this cycle's add. That deposit may then still be changing, by tenfold or more. What one reactant deposits otherwise is named at about that share, and etching is a net loss of the metal. Such rates assume an endless supply of gas. Self-limited growth needn't be saturated, since the cycle may clear the residues that stop a reactant by itself. A window is where growth is self-limited, the metal's share of the deposit is within 9 at.% of the film's, the precursor doesn't go on depositing with its residues, and no foreign solid is named. One is named only if it's favoured at the end of every dose (in unlimited growth, of the precursor's), among the elements and the incomplete set of compounds, nearly all binary, that were calculated. The face also has to hold over one atom a nm² of each of its foreign elements, even if only in whole ligands, so a solid may be favoured within a window too. Of several, the one that gains most for each of its atoms is named, though another may be more stable. All four functionals put every checked deposition from a halide, a carbonyl or RuO4 too far uphill, by about half of its enthalpy's mean size, so a lack of growth, or etching, may be false even where they agree.", "doubt": "As the precursor lands, a ligand already lets go of much of its hold on the metal, so its binding includes that, and its first barriers aren't those of the whole molecule. Whether a search finds such a form is partly chance, and can make similar precursors' binding differ by over 2 eV. The precursor's carbon has no sink in the model's main runs, so any that stays shuts the face, and limits the growth by assumption. A lack of deposition by the precursor alone, or a window's upper end, is therefore no sign that it's stable. In the other limit, if its carbon can also become graphite with no barrier, which may be too easy, the precursor alone still stops up to 650 °C in rev-vdW-DF2. Other residues, or fragments that don't reach bare C, can still shut the face, so that is no sign of stability either. Each functional takes free Ni(tmeda)Cl2 at its own lowest spin, with 0 unpaired electrons in rev-vdW-DF2, but 2 in r²SCAN+rVV10 and 2 in RPBE. On the face they all began from rev-vdW-DF2's spin, so one that favours another may bind it too weakly, by up to several tenths of an eV. In rev-vdW-DF2 at 325 to 400 °C a dose converts or removes nearly all of the main solid in the one layer within reach, so with a deeper reach it might go on.", "rev-vdW-DF2": {"outcomes": {"50 to 225 °C": "no growth of Ni2Al3, with solid C favoured", "250 °C": "self-limited growth, off the film's composition, with solid C favoured", "275 to 300 °C": "self-limited growth, with solid C favoured", "325 to 400 °C": "self-limited growth, with solid C favoured; a dose converts or removes nearly all of the main solid within reach, so the amounts may depend on that assumed depth", "425 °C": "growth, with solid C favoured; a dose converts or removes nearly all of the main solid within reach, so the amounts may depend on that assumed depth; the co-reactant by itself, from the clean face, goes on depositing its own metal", "450 °C": "growth, off the film's composition, with solid C favoured; a dose converts or removes nearly all of the main solid within reach, so the amounts may depend on that assumed depth; the co-reactant by itself, from the clean face, goes on depositing its own metal", "475 °C": "the cycles deposit an excess of the co-reactant's metal, off the film's composition, with solid C favoured; a dose converts or removes nearly all of the main solid within reach, so the amounts may depend on that assumed depth; the co-reactant by itself, from the clean face, goes on depositing its own metal", "500 to 650 °C": "unlimited growth, off the film's composition, with solid C favoured; a dose converts or removes nearly all of the main solid within reach, so the amounts may depend on that assumed depth; the co-reactant by itself, from the clean face, goes on depositing its own metal"}, "°C": [100, 150, 200, 250, 300, 350, 400], "Ni in a cycle": [0.022, 0, 0.039, 1.2, 0.51, 11, 17], "Al in a cycle": [0, 0, 0.058, 0.74, 0.61, 14, 28], "Ni from the precursor alone, with no sink for its carbon": [0, 0, -0.012, 0, 0, 0.0052, 0], "Ni from the precursor alone, if its residues can form solids, and its carbon graphite, with no barrier": [0, 0, -0.012, 0, 0, 0.0056, 0], "atoms from Al(CH3)3 alone, in one dose after a long exposure of the clean face": [0, 0, 0, 0, 0.021, 0.39, 3.5], "still_changing_in_the_last_cycle": "100 and 175 to 200 °C", "earlier_cycles_that_did_grow_where_the_last_doesn't,_if_ten_or_more": {"225 °C": 25}, "C left in broken ligands by its first dose": [0.019, 0.092, 0.018, 0.035, 0.031, 0.019, 0.02], "at_225_°C_where_the_cycles_give_no_growth": {"left_on_each_nm2": {"CH2*": 7.8, "CH*": 1.1, "Al(CH3)Cl2*": 1.1, "AlCl3*": 0.1}, "most_limiting_step": "CH* + H* → CH2*, in the dose and purge of H2. Its barrier on the bare face is 1.80 eV. Made ten times faster both ways, it raises the growth a few cycles later from 0.041 to 0.39, the most of 24 tried that pile up no residue. Over the last 20 of 200 more cycles the mean growth is 0.3 with that haste, and 0.041 without."}}, "r²SCAN+rVV10": {"outcomes": {"50 to 75 °C": "no growth of Ni2Al3", "100 °C": "no growth of Ni2Al3, with solid C favoured", "125 °C": "self-limited growth, off the film's composition, with solid C favoured", "150 to 250 °C": "no growth of Ni2Al3, with solid C favoured", "275 to 300 °C": "no growth of Ni2Al3, with solid C favoured; the co-reactant by itself, from the clean face, goes on depositing its own metal", "325 °C": "the cycles deposit an excess of the co-reactant's metal, with solid C favoured; the co-reactant by itself, from the clean face, goes on depositing its own metal", "350 to 375 °C": "growth, off the film's composition, with solid C favoured; the co-reactant by itself, from the clean face, goes on depositing its own metal", "400 to 450 °C": "the cycles deposit an excess of the co-reactant's metal, off the film's composition, with solid C favoured; the co-reactant by itself, from the clean face, goes on depositing its own metal", "475 °C": "the cycles deposit an excess of the co-reactant's metal, off the film's composition, with solid Al4C3 favoured; the co-reactant by itself, from the clean face, goes on depositing its own metal", "500 to 550 °C": "the cycles deposit an excess of the co-reactant's metal, off the film's composition, with solid Al4C3 favoured; a dose converts or removes nearly all of the main solid within reach, so the amounts may depend on that assumed depth; the co-reactant by itself, from the clean face, goes on depositing its own metal", "575 to 650 °C": "unlimited growth, off the film's composition, with solid C favoured; a dose converts or removes nearly all of the main solid within reach, so the amounts may depend on that assumed depth; the co-reactant by itself, from the clean face, goes on depositing its own metal"}, "°C": [100, 150, 200, 250, 300, 350, 400], "Ni in a cycle": [0.036, 0.011, 0, 0.0053, 0.053, 0.36, 1.6], "Al in a cycle": [0.016, 0.013, 0.0052, 0.0097, 0.71, 8.4, 68], "Ni from the precursor alone, with no sink for its carbon": [0, 0.019, 0.018, -0.016, -0.013, 0.025, 0], "Ni from the precursor alone, if its residues can form solids, and its carbon graphite, with no barrier": [0, 0.019, 0.018, -0.016, -0.013, 0.025, 0], "atoms from Al(CH3)3 alone, in one dose after a long exposure of the clean face": [0, 0, 0, 0.041, 0.77, 8.7, 41], "still_changing_in_the_last_cycle": "125 to 150 and 200 to 225 °C", "earlier_cycles_that_did_grow_where_the_last_doesn't,_if_ten_or_more": {"150 °C": 33}, "C left in broken ligands by its first dose": [0, 0.0073, 0.1, 0.39, 0.5, 0.5], "at_100_°C_where_the_cycles_give_no_growth": {"left_on_each_nm2": {"CH3*": 8.1, "Al(CH3)Cl2*": 3.0, "H*": 1.9, "CH2*": 0.17}, "most_limiting_step": "CH3* → CH3(g), in the dose and purge of Ni(tmeda)Cl2. Its barrier on the bare face is 2.53 eV. Made ten times faster both ways, it raises the growth a few cycles later from 0.035 to 0.16, the most of 13 tried that pile up no residue. Over the last 20 of 200 more cycles the mean growth is 0.16 with that haste, and 0.032 without."}}, "optB88-vdW": {"outcomes": {"50 °C": "no growth of Ni2Al3", "75 to 225 °C": "no growth of Ni2Al3, with solid C favoured", "250 to 275 °C": "self-limited growth, off the film's composition, with solid C favoured", "300 to 375 °C": "self-limited growth, with solid C favoured", "400 °C": "self-limited growth, with solid C favoured; a dose converts or removes nearly all of the main solid within reach, so the amounts may depend on that assumed depth", "425 °C": "growth, with solid C favoured; a dose converts or removes nearly all of the main solid within reach, so the amounts may depend on that assumed depth; the co-reactant by itself, from the clean face, goes on depositing its own metal", "450 °C": "growth, off the film's composition, with solid C favoured; a dose converts or removes nearly all of the main solid within reach, so the amounts may depend on that assumed depth; the co-reactant by itself, from the clean face, goes on depositing its own metal", "475 to 500 °C": "the cycles deposit an excess of the co-reactant's metal, off the film's composition, with solid C favoured; a dose converts or removes nearly all of the main solid within reach, so the amounts may depend on that assumed depth; the co-reactant by itself, from the clean face, goes on depositing its own metal", "525 to 600 °C": "unlimited growth, off the film's composition, with solid C favoured; a dose converts or removes nearly all of the main solid within reach, so the amounts may depend on that assumed depth; the co-reactant by itself, from the clean face, goes on depositing its own metal", "625 to 650 °C": "the cycles deposit an excess of the co-reactant's metal, off the film's composition, with solid C favoured; a dose converts or removes nearly all of the main solid within reach, so the amounts may depend on that assumed depth; the co-reactant by itself, from the clean face, goes on depositing its own metal"}, "°C": [100, 150, 200, 250, 300, 350, 400], "Ni in a cycle": [0.016, 0, 0.025, 1.0, 0.21, 1.8, 20], "Al in a cycle": [0, 0, 0.043, 0.61, 0.32, 2.7, 30], "Ni from the precursor alone, with no sink for its carbon": [0, 0, -0.0083, 0, 0, 0.0053, 0], "Ni from the precursor alone, if its residues can form solids, and its carbon graphite, with no barrier": [0, 0, -0.0083, 0, 0, 0.0054, 0], "atoms from Al(CH3)3 alone, in one dose after a long exposure of the clean face": [0, 0, 0, 0, 0, 0.28, 2.5], "still_changing_in_the_last_cycle": "125 and 200 to 225 °C", "earlier_cycles_that_did_grow_where_the_last_doesn't,_if_ten_or_more": {"225 °C": 20}, "C left in broken ligands by its first dose": [0, 0.082, 0.051, 0.0098, 0.0093, 0.015, 0.16], "at_225_°C_where_the_cycles_give_no_growth": {"left_on_each_nm2": {"CH2*": 7.9, "CH*": 1.0, "Al(CH3)Cl2*": 0.73}, "most_limiting_step": "CH2* + H* → CH3*, in the dose and purge of H2. Its barrier on the bare face is 1.56 eV. Made ten times faster both ways, it raises the growth a few cycles later from 0.011 to 0.022, the most of 21 tried that pile up no residue. Over the last 20 of 200 more cycles the mean growth is 0.023 with that haste, and 0.012 without."}}, "RPBE": {"outcomes": {"50 to 75 °C": "no growth of Ni2Al3", "100 °C": "self-limited growth, off the film's composition", "125 °C": "self-limited growth, off the film's composition, with solid C favoured", "150 to 275 °C": "no growth of Ni2Al3, with solid C favoured", "300 to 325 °C": "no growth of Ni2Al3, with solid C favoured; the co-reactant by itself, from the clean face, goes on depositing its own metal", "350 to 400 °C": "the cycles deposit an excess of the co-reactant's metal, with solid C favoured; the co-reactant by itself, from the clean face, goes on depositing its own metal", "425 to 475 °C": "the cycles deposit an excess of the co-reactant's metal, off the film's composition, with solid C favoured; the co-reactant by itself, from the clean face, goes on depositing its own metal", "500 to 650 °C": "the cycles deposit an excess of the co-reactant's metal, off the film's composition, with solid C favoured; a dose converts or removes nearly all of the main solid within reach, so the amounts may depend on that assumed depth; the co-reactant by itself, from the clean face, goes on depositing its own metal"}, "°C": [100, 150, 200, 250, 300, 350, 400], "Ni in a cycle": [0.23, 0, 0, 0, 0, 0, 0.095], "Al in a cycle": [0, 0, 0, 0.0068, 0.018, 3.2, 27], "Ni from the precursor alone, with no sink for its carbon": [0, -0.013, 0, 0.008, 0, 0, 0], "Ni from the precursor alone, if its residues can form solids, and its carbon graphite, with no barrier": [0, -0.013, 0, 0.008, 0, 0, 0], "atoms from Al(CH3)3 alone, in one dose after a long exposure of the clean face": [0, 0, 0, 0.0074, 0.31, 3.5, 4.7], "still_changing_in_the_last_cycle": "250 and 325 °C", "earlier_cycles_that_did_grow_where_the_last_doesn't,_if_ten_or_more": {"150 °C": 20, "200 °C": 29, "225 °C": 11}, "C left in broken ligands by its first dose": [0, 0, 0, 0, 0, 0, 0], "at_75_°C_where_the_cycles_give_no_growth": {"left_on_each_nm2": {"Ni*": 12, "NiCl2*": 3.3, "H*": 1.4, "NiCl*": 0.36}, "most_limiting_step": "Al(CH3)3* + Cl* → Al(CH3)3Cl*, in the dose and purge of Al(CH3)3. Its barrier on the bare face is 0.67 eV. Made ten times faster both ways, it raises the growth a few cycles later from 0.082 to 0.62, the most of 7 tried that pile up no residue. Over the last 20 of 200 more cycles the mean growth is 0.77 with that haste, and 0.094 without."}}, "rev-vdW-DF2, if every adsorbate crowds every other": {"50 to 100 °C": "no growth of Ni2Al3", "125 °C": "no growth of Ni2Al3, with solid C favoured", "150 to 200 °C": "no growth of Ni2Al3", "225 to 300 °C": "no growth of Ni2Al3, with solid C favoured", "325 to 350 °C": "no growth of Ni2Al3", "375 to 475 °C": "no growth of Ni2Al3; the co-reactant by itself, from the clean face, goes on depositing its own metal", "500 °C": "growth, off the film's composition, with solid C favoured; a dose converts or removes nearly all of the main solid within reach, so the amounts may depend on that assumed depth; the co-reactant by itself, from the clean face, goes on depositing its own metal", "525 °C": "growth, with solid C favoured; a dose converts or removes nearly all of the main solid within reach, so the amounts may depend on that assumed depth; the co-reactant by itself, from the clean face, goes on depositing its own metal", "550 °C": "growth, off the film's composition; a dose converts or removes nearly all of the main solid within reach, so the amounts may depend on that assumed depth; the co-reactant by itself, from the clean face, goes on depositing its own metal", "575 to 600 °C": "the cycles deposit an excess of the co-reactant's metal, off the film's composition; a dose converts or removes nearly all of the main solid within reach, so the amounts may depend on that assumed depth; the co-reactant by itself, from the clean face, goes on depositing its own metal", "625 to 650 °C": "the cycles deposit an excess of the co-reactant's metal, off the film's composition, with solid C favoured; a dose converts or removes nearly all of the main solid within reach, so the amounts may depend on that assumed depth; the co-reactant by itself, from the clean face, goes on depositing its own metal"}, "rev-vdW-DF2, if a metal atom can join or leave the film with one halogen, as at a kink": {"50 to 225 °C": "no growth of Ni2Al3, with solid C favoured", "250 °C": "self-limited growth, off the film's composition, with solid C favoured", "275 to 300 °C": "self-limited growth, with solid C favoured", "325 to 400 °C": "self-limited growth, with solid C favoured; a dose converts or removes nearly all of the main solid within reach, so the amounts may depend on that assumed depth", "425 °C": "growth, with solid C favoured; a dose converts or removes nearly all of the main solid within reach, so the amounts may depend on that assumed depth; the co-reactant by itself, from the clean face, goes on depositing its own metal", "450 °C": "growth, off the film's composition, with solid C favoured; a dose converts or removes nearly all of the main solid within reach, so the amounts may depend on that assumed depth; the co-reactant by itself, from the clean face, goes on depositing its own metal", "475 °C": "the cycles deposit an excess of the co-reactant's metal, off the film's composition, with solid C favoured; a dose converts or removes nearly all of the main solid within reach, so the amounts may depend on that assumed depth; the co-reactant by itself, from the clean face, goes on depositing its own metal", "500 to 650 °C": "unlimited growth, off the film's composition, with solid C favoured; a dose converts or removes nearly all of the main solid within reach, so the amounts may depend on that assumed depth; the co-reactant by itself, from the clean face, goes on depositing its own metal"}}, "one_simulated_cycle": {"about": "Cycle 12 of rev-vdW-DF2's simulation at 325 °C, on each nm². Only the largest amounts are given.", "doses": [{"dose": "Ni(tmeda)Cl2", "gases_given_off_less_taken_up": {"H2(g)": 2.2, "Ni(tmeda)Cl2(g)": -1.4, "CH3N(CH3)CH2CH2NCH2(g)": 1.1, "tmeda(g)": 0.23, "CH3N(CH3)CH2CHNCH3(g)": 0.087}, "left_after_its_purge": {"CH*": 7.0, "C*": 1.2, "AlCl3*": 0.95, "Ni*": 0.21, "CH2*": 0.063}, "change_in_solids": {"NiAl(s)": 5.8, "Ni2Al3(s)": -1.3, "Ni3Al4(s)": -0.67, "Ni5Al3(s)": 0.021}}, {"dose": "Al(CH3)3", "gases_given_off_less_taken_up": {"CH3(g)": 9.6, "Al(CH3)3(g)": -5.3, "Al(CH3)2Cl(g)": 2.9, "H2(g)": 0.95, "AlH(CH3)2(g)": 0.12, "C2H2(g)": 0.019}, "left_after_its_purge": {"CH*": 5.8, "C*": 2.7, "Al*": 0.13}, "change_in_solids": {"NiAl(s)": -6.2, "Ni2Al3(s)": 2.0, "Ni3Al4(s)": 0.84, "Ni5Al3(s)": -0.021}}, {"dose": "H2", "gases_given_off_less_taken_up": {"H2(g)": -2.5, "Al(CH3)3(g)": 0.44, "C2H2(g)": 0.032, "C2H4(g)": 0.02, "CH3(g)": 0.015}, "left_after_its_purge": {"CH*": 6.7, "C*": 0.42, "Al*": 0.12}, "change_in_solids": {"NiAl(s)": 0.85, "Ni2Al3(s)": -0.4}}]}, "simulated_window_up_to_400_°C": {"rev-vdW-DF2": "none", "r²SCAN+rVV10": "none", "optB88-vdW": "none", "RPBE": "none", "agreement": "No functional has one.", "rev-vdW-DF2, if every adsorbate crowds every other": "none", "rev-vdW-DF2, if a metal atom can join or leave the film with one halogen, as at a kink": "none", "self-limited growth, without the window's other conditions": {"rev-vdW-DF2": "250 to 400 °C", "r²SCAN+rVV10": "125 °C", "optB88-vdW": "250 to 400 °C", "RPBE": "100 to 125 °C"}}}